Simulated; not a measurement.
{"formula": "Nd(IO3)3", "space_group": "P2_1/c", "property": "refractive index and optical absorption", "method": {"name": "r²SCAN by independent particles, moved to HSE06's gap, without excitons, local fields, phonons or spin–orbit coupling", "program": "our DFT code", "known_error": "We have no test with 4f electrons held in the core, and in our tests on 54 other crystals with direct gaps over 1.2 eV, it missed the refractive index measured below the gap by 3% on average."}, "notes": ["Local fields, which are strong in a molecule or a molecular ion, would lower the index most along its bonds, and can halve the birefringence. If p, d or f levels of I form a band edge, spin–orbit coupling mixes them, which can brighten a weak or forbidden transition, though not one that parity forbids, and can shrink the spread between polarisations. The 4f electrons of Nd are held in the core, so every transition from or to them is missing, and the real crystal can absorb light below these onsets.", "The remaining notes are on the crystal's structure and ground state.", "Nd is calculated as trivalent, with its 4f electrons held in the core, so their moment and levels are left out. Its PAW file is pslibrary's, regenerated with an added f projector that was set by agreement with VASP.", "The gap in r²SCAN is usually too narrow, but the 4f levels that are left out, above all Pr's and Tb's, can really lie inside a wide gap, and make the real one narrower still.", "The ground state's values with spin–orbit coupling are our DFT code's without it, plus the changes that VASP finds in r²SCAN, since our DFT code can't add it with our PAW files that hold 4f electrons in the core."], "caution": "Some of these results are doubtful; see the notes after them.", "values": {"refractive_index_at_long_wavelengths": 2.01, "electronic_permittivity": 4.05, "refractive_index_at_589_nm": 2.06, "refractive_index_at_589_nm_by_polarisation": {"along b": 2.01, "at 5° from c": 2.05, "nearly perpendicular to the bc plane": 2.12}, "birefringence_at_long_wavelengths": 0.1, "birefringence_at_589_nm": 0.111, "abbe_number": 28, "onset_of_direct_absorption_at_1_per_μm_eV": 4.94, "onset_above_band_gap_eV": 0.03, "onset_of_direct_absorption_at_10_per_μm_eV": 5.18, "direct_absorption_at_589_nm_per_μm": 0, "efficiency_of_an_ideal_solar_cell_0.5_μm_thick_by_direct_absorption_percent": 0.0}, "structure": {"cell": {"a": 8.866, "b": 5.947, "c": 16.839, "beta": 114.56}, "sites": [["Nd", "4e", 0.1396, 0.2313, 0.0996], ["I", "4e", 0.0703, 0.1863, 0.3507], ["I", "4e", 0.3591, 0.6393, 0.5225], ["I", "4e", 0.4168, 0.5916, 0.801], ["O", "4e", 0.0609, 0.0528, 0.703], ["O", "4e", 0.0931, 0.0894, 0.458], ["O", "4e", 0.0952, 0.609, 0.67], ["O", "4e", 0.1349, 0.5975, 0.4911], ["O", "4e", 0.3338, 0.5892, 0.8829], ["O", "4e", 0.3428, 0.1834, 0.2548], ["O", "4e", 0.3595, 0.0859, 0.9471], ["O", "4e", 0.3702, 0.5003, 0.1329], ["O", "4e", 0.4028, 0.0304, 0.1194]], "relaxed_in": "r²SCAN", "starting_structure": "a calculated one from the Materials Project"}, "ground_state": {"method": "r²SCAN", "program": "our DFT code", "energy_above_hull_meV_per_atom": 0, "magnetic_order_without_4f_moments": "none"}, "notes_on_the_results": {"notes": ["Every transition is moved up by 0.97 eV, which makes the least direct gap 4.91 eV, as in HSE06. That is also its band gap.", "The transition across r²SCAN's least direct gap, at Γ, is weak: its Kane energy 2|p|²/m is 0.85 eV, as a mean over polarisations. The first transition at that point whose mean Kane energy is 1 eV or more lies 0.26 eV higher.", "Some polarisation reaches 1 per μm at 4.91 eV, and at 5.05 eV all of them do, a spread of 0.14 eV. The first polarisation lies at 27° from c and the last along b, 90° apart.", "Up to 12 eV, the mean ε₂, smoothed by 0.1 eV, has a peak of 5.3 at 6.0 eV.", "Spin–orbit coupling, which is left out, narrows the least direct gap by an estimated 0.09 eV, and may move the onsets by as much.", "The onsets share the error of HSE06's gap. In our tests on crystals other than halides to which it gave 4 to 6 eV, HSE06 missed 14 measured band gaps by 0.4 eV on average, nearly always too narrow, and 28 edges of absorption by as much, either way."]}, "run_times": {"this_property": ["Our DFT code, HSE06 single point with band energies (52 atoms, 8 k-points, bands at 6 k-points): 6.4 min on 32 vCPUs (AMD EPYC).", "Our DFT code, r²SCAN single point with independent-particle optics (52 atoms, 24 k-points, 12-point k-mesh for the optics, 418 bands, k·p interpolation between the k-points): 67 s on 16 vCPUs (AMD EPYC).", "Our DFT code, r²SCAN single point with independent-particle optics (52 atoms, 24 k-points, 1 k-point for the optics, 113 empty bands): 41 s on 16 vCPUs (AMD EPYC).", "Together these used 3.9 vCPU-hours."]}}